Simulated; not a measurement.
{"material": "amorphous Sc₂O₃ on SiGe", "family": "amorphous insulators on silicon, germanium and other cubic channels", "design": {"channel": "SiGe", "host": "Sc", "guest": null, "share": 0.5, "nitrogen": 0}, "what": "one periodic stack of partly crystallised Sc₂O₃ and SiGe(001), with two interfaces", "formula": "Sc50Ge44O91Si44", "method": "A stack is periodic, with two abrupt interfaces on SiGe(001), and has no native oxide, interlayer, hydrogen or fixed charge. The insulator has just enough extra anions to take the electrons of the faces' cut bonds. The channel is an unstrained, ordered cell of eight atoms, and not a random alloy. The insulator was melted and quenched between the faces by the learned potential PET-MAD, with every mass set to 25 u, under restraints that keep the channel whole, its back bonds free of anions, the anions apart and the film unpolarised. Then r²SCAN relaxed it for up to about eight steps at one k-point, with the channel's inner planes held, and lined up the two sides by the potentials at their atoms. The insulator's edges are medians over 6 cells of the glass alone, which PET-MAD quenched and r²SCAN relaxed. They are from PBE0 with 1/ε∞ of exact exchange, in one snapshot of PET-MAD's zero-point and 300 K vibrations. The channel's edges are HSE06's at r²SCAN's lattice, with the valence edge raised as spin–orbit coupling raises r²SCAN's. The code is our DFT code, but for the channel's lattice and spin–orbit shift and the glass's ε∞, which are VASP's.", "check_against_measurements": {"summary": "This method failed its check, against internal photoemission from one group on 12 channels and photoemission from seven groups on silicon. Between channels, a change in the insulator's conduction edge over the channel's valence edge was 0.68 eV off (root mean square), where 0.5 was allowed and predicting no change gives 0.70. A change of insulator was 0.69 eV off for electrons, against 0.64, and 0.87 for holes, against 0.92. Without silica, both were about twice as far off as predicting no change. Against internal photoemission, the conduction edges of insulators other than silica lay 0.5 eV too low on silicon, on average, and 0.5 eV too high on germanium. Barriers for holes were 0.7 eV too high on average, and Al₂O₃'s and HfO₂'s on silicon 0.9 to 2.3 eV too high. Nine of the alloy channels weren't compared, SiGe among them. The channel's gap, which the barrier for electrons subtracts, is unchecked, as are the density, the permittivity and the bonds.", "properties": {}}, "caveats": ["The potential feels no long-range field, and it sets where the ions near the interface end up, and so the interface's dipole. Melting eight pairs again in r²SCAN moved their mean barriers by up to 0.7 eV, and the standard errors leave that out.", "A stack has a gap if r²SCAN gives it over 0.3 eV at its one k-point. The others are averaged in, and the mean is unsound if they are the majority.", "By our own rule, a cell is partly crystallised if its cations' strongest Bragg peak is over half a perfect crystal's. Glassy ones have 0.15 to 0.4 of it, and some lie between.", "The hybrid's gaps of these glasses can miss those of real films by about 2 eV either way. Silica's is 9.9 eV against a measured 8.9 (Afanas'ev and Stesmans, 2000)."], "this_stack": {"electron_barrier_ev": 2.025, "hole_barrier_ev": 2.872, "r2scan_gap_at_one_k_point_ev": 1.112}, "mean_of_all_stacks": {"electron_barrier_ev": 1.944, "hole_barrier_ev": 2.953, "percent_with_a_gap": 90.0}, "partly_crystallised": true, "strongest_bragg_peak_of_the_cations": 0.551, "mean_atom_of_the_channel_faces": {"bonds_to_insulator_anions": 2.0, "bonds_to_insulator_cations": 0.0, "bonds_along_the_face": 0.0, "share_with_under_four_bonds": 0.0}, "largest_force_left_ev_angstrom": 0.119, "quench_ps": 14.4, "structure_from_learned_potential": {"lattice_angstrom": [[11.106, 0.0, 0.0], [0.0, 11.106, 0.0], [0.0, 0.0, 31.311]], "sites_fractional": [["Si", 0.0182, 0.0128, 0.4451], ["Ge", 0.2255, 0.2246, 0.4468], ["Si", 0.0013, 0.4895, 0.4512], ["Ge", 0.2851, 0.7829, 0.4467], ["Si", 0.4952, 0.9862, 0.4413], ["Ge", 0.7799, 0.2864, 0.4438], ["Si", 0.5217, 0.5191, 0.4428], ["Ge", 0.7294, 0.7249, 0.4461], ["Si", 0.1207, 0.375, 0.4023], ["Ge", 0.379, 0.1235, 0.4003], ["Si", 0.1303, 0.8819, 0.401], ["Ge", 0.3875, 0.6332, 0.4], ["Si", 0.6289, 0.3845, 0.3988], ["Ge", 0.8868, 0.1296, 0.4011], ["Si", 0.6225, 0.869, 0.3988], ["Ge", 0.8892, 0.6231, 0.4036], ["Si", 0.0057, 0.2531, 0.355], ["Ge", 0.2495, 0.0036, 0.3545], ["Si", 0.007, 0.7524, 0.3575], ["Ge", 0.2492, 0.503, 0.3581], ["Si", 0.5054, 0.2524, 0.3567], ["Ge", 0.7499, 0.0031, 0.3574], ["Si", 0.5051, 0.7513, 0.3531], ["Ge", 0.755, 0.5075, 0.3552], ["Si", 0.1223, 0.125, 0.3104], ["Ge", 0.3778, 0.375, 0.3104], ["Si", 0.1223, 0.625, 0.3104], ["Ge", 0.3778, 0.875, 0.3104], ["Si", 0.6223, 0.125, 0.3104], ["Ge", 0.8778, 0.375, 0.3104], ["Si", 0.6223, 0.625, 0.3104], ["Ge", 0.8778, 0.875, 0.3104], ["Si", 0.0027, 0.0, 0.266], ["Ge", 0.2472, 0.25, 0.266], ["Si", 0.0027, 0.5, 0.266], ["Ge", 0.2472, 0.75, 0.266], ["Si", 0.5027, 0.0, 0.266], ["Ge", 0.7472, 0.25, 0.266], ["Si", 0.5027, 0.5, 0.266], ["Ge", 0.7472, 0.75, 0.266], ["Si", 0.1223, 0.375, 0.2217], ["Ge", 0.3778, 0.125, 0.2217], ["Si", 0.1223, 0.875, 0.2217], ["Ge", 0.3778, 0.625, 0.2217], ["Si", 0.6223, 0.375, 0.2217], ["Ge", 0.8778, 0.125, 0.2217], ["Si", 0.6223, 0.875, 0.2217], ["Ge", 0.8778, 0.625, 0.2217], ["Si", 0.0027, 0.25, 0.1773], ["Ge", 0.2472, 0.0, 0.1773], ["Si", 0.0027, 0.75, 0.1773], ["Ge", 0.2472, 0.5, 0.1773], ["Si", 0.5027, 0.25, 0.1773], ["Ge", 0.7472, 0.0, 0.1773], ["Si", 0.5027, 0.75, 0.1773], ["Ge", 0.7472, 0.5, 0.1773], ["Si", 0.1223, 0.125, 0.133], ["Ge", 0.3778, 0.375, 0.133], ["Si", 0.1223, 0.625, 0.133], ["Ge", 0.3778, 0.875, 0.133], ["Si", 0.6223, 0.125, 0.133], ["Ge", 0.8778, 0.375, 0.133], ["Si", 0.6223, 0.625, 0.133], ["Ge", 0.8778, 0.875, 0.133], ["Si", 0.0058, 0.0002, 0.0905], ["Ge", 0.2536, 0.245, 0.0865], ["Si", 0.0057, 0.4985, 0.0863], ["Ge", 0.2484, 0.7472, 0.0864], ["Si", 0.5052, 1.0, 0.0865], ["Ge", 0.7476, 0.2508, 0.0876], ["Si", 0.498, 0.5059, 0.0894], ["Ge", 0.744, 0.7514, 0.0886], ["Si", 0.1321, 0.3728, 0.0413], ["Ge", 0.3942, 0.1282, 0.0389], ["Si", 0.1218, 0.8785, 0.0449], ["Ge", 0.386, 0.6306, 0.0402], ["Si", 0.6174, 0.3835, 0.0467], ["Ge", 0.8915, 0.1279, 0.0459], ["Si", 0.6185, 0.8708, 0.0409], ["Ge", 0.8787, 0.6319, 0.0453], ["Si", 0.0385, 0.2222, 0.9991], ["Ge", 0.2481, 0.003, 0.9976], ["Si", 0.983, 0.7731, 0.0024], ["Ge", 0.2806, 0.48, 0.9959], ["Si", 0.5012, 0.2796, 0.9958], ["Ge", 0.7749, 0.984, 0.0036], ["Si", 0.5194, 0.7344, 0.9907], ["Ge", 0.7273, 0.527, 0.0033], ["O", 0.5093, 0.0066, 0.5567], ["Sc", 0.3939, 0.0522, 0.6683], ["Sc", 0.6356, 0.9162, 0.5953], ["Sc", 0.7594, 0.422, 0.7585], ["O", 0.532, 0.2438, 0.8623], ["O", 0.2596, 0.2248, 0.8942], ["O", 0.4224, 0.7877, 0.836], ["O", 0.8193, 0.3373, 0.7063], ["Sc", 0.1255, 0.1441, 0.7992], ["Sc", 0.149, 0.6366, 0.5423], ["O", 0.7607, 0.7621, 0.4997], ["O", 0.0866, 0.351, 0.6664], ["O", 0.9925, 0.8435, 0.7224], ["O", 0.015, 0.7591, 0.5538], ["O", 0.9379, 0.7883, 0.8057], ["Sc", 0.3729, 0.8841, 0.7813], ["O", 0.0046, 0.9951, 0.8964], ["O", 0.7341, 0.2618, 0.4971], ["O", 0.062, 0.6969, 0.9701], ["O", 0.5267, 0.643, 0.6469], ["O", 0.0738, 0.547, 0.4899], ["O", 0.5954, 0.2324, 0.9598], ["O", 0.5948, 0.3938, 0.655], ["O", 0.0159, 0.2681, 0.8252], ["Sc", 0.6738, 0.5513, 0.6688], ["O", 0.5086, 0.747, 0.5595], ["Sc", 0.2355, 0.4043, 0.8936], ["O", 0.3031, 0.232, 0.8007], ["O", 0.82, 0.5072, 0.8451], ["Sc", 0.7926, 0.2783, 0.9505], ["O", 0.8005, 0.5306, 0.5596], ["O", 0.7445, 0.0324, 0.8674], ["Sc", 0.6284, 0.8907, 0.8399], ["O", 0.9793, 0.8147, 0.6334], ["Sc", 0.8743, 0.1161, 0.589], ["O", 0.4926, 0.2527, 0.5441], ["Sc", 0.6747, 0.3728, 0.8494], ["O", 0.9632, 0.757, 0.8879], ["O", 0.3198, 0.4747, 0.656], ["O", 0.8832, 0.8685, 0.9802], ["O", 0.4572, 0.3298, 0.7403], ["O", 0.7405, 0.2568, 0.5808], ["O", 0.1024, 0.5889, 0.7102], ["O", 0.8931, 0.3971, 0.4685], ["O", 0.1114, 0.1108, 0.4687], ["O", 0.2162, 0.0177, 0.849], ["Sc", 0.0663, 0.8737, 0.8492], ["Sc", 0.5853, 0.3362, 0.5951], ["O", 0.5294, 0.4945, 0.5671], ["O", 0.486, 0.9199, 0.6388], ["O", 0.776, 0.4488, 0.9583], ["Sc", 0.4288, 0.3337, 0.6772], ["O", 0.4534, 0.7846, 0.949], ["O", 0.2649, 0.9644, 0.9417], ["O", 0.3997, 0.8979, 0.4679], ["O", 0.7263, 0.8063, 0.886], ["Sc", 0.3846, 0.1344, 0.8503], ["Sc", 0.6187, 0.123, 0.902], ["Sc", 0.3827, 0.1369, 0.5746], ["O", 0.9758, 0.2488, 0.5538], ["O", 0.4894, 0.9988, 0.886], ["O", 0.6202, 0.6076, 0.4677], ["O", 0.9192, 0.5076, 0.7594], ["Sc", 0.1563, 0.0841, 0.9097], ["Sc", 0.1181, 0.1671, 0.6796], ["O", 0.202, 0.7968, 0.7777], ["Sc", 0.4145, 0.6202, 0.5942], ["Sc", 0.8582, 0.1631, 0.8385], ["Sc", 0.9883, 0.4519, 0.8271], ["Sc", 0.8507, 0.8899, 0.6698], ["Sc", 0.8455, 0.3637, 0.5385], ["O", 0.2558, 0.0087, 0.5574], ["O", 0.659, 0.5587, 0.7311], ["O", 0.9421, 0.936, 0.4781], ["Sc", 0.5612, 0.6415, 0.7767], ["O", 0.2318, 0.2544, 0.5837], ["O", 0.8131, 0.0267, 0.7169], ["O", 0.0729, 0.4771, 0.8843], ["O", 0.0624, 0.543, 0.594], ["O", 0.5763, 0.4696, 0.8074], ["O", 0.9803, 0.0324, 0.8137], ["Sc", 0.9662, 0.4651, 0.6932], ["O", 0.2549, 0.2629, 0.5007], ["O", 0.0098, 0.0095, 0.5668], ["O", 0.2635, 0.7595, 0.5832], ["O", 0.7544, 0.0214, 0.633], ["O", 0.8529, 0.5678, 0.6566], ["O", 0.7579, 0.0097, 0.5493], ["Sc", 0.9008, 0.9399, 0.768], ["Sc", 0.7941, 0.1688, 0.6794], ["Sc", 0.4078, 0.4098, 0.7957], ["O", 0.7254, 0.9505, 0.7885], ["O", 0.3691, 0.576, 0.7663], ["O", 0.9697, 0.2605, 0.9565], ["Sc", 0.8208, 0.692, 0.8477], ["O", 0.7705, 0.2565, 0.8899], ["O", 0.2571, 0.7467, 0.5004], ["Sc", 0.2765, 0.591, 0.7057], ["O", 0.7626, 0.2843, 0.8039], ["O", 0.9471, 0.1473, 0.65], ["O", 0.1041, 0.5865, 0.8089], ["O", 0.137, 0.122, 0.9815], ["Sc", 0.9164, 0.6531, 0.6014], ["O", 0.3038, 0.2025, 0.6925], ["O", 0.3918, 0.3655, 0.9787], ["O", 0.4592, 0.0366, 0.7989], ["O", 0.5832, 0.0667, 0.4695], ["O", 0.6877, 0.8275, 0.6879], ["O", 0.7565, 0.7709, 0.584], ["O", 0.461, 0.2012, 0.6281], ["Sc", 0.1766, 0.8923, 0.7092], ["Sc", 0.6673, 0.6494, 0.5437], ["Sc", 0.3745, 0.3889, 0.528], ["O", 0.6733, 0.724, 0.8127], ["Sc", 0.2686, 0.6534, 0.8214], ["O", 0.2841, 0.5106, 0.5632], ["Sc", 0.6392, 0.9568, 0.7337], ["O", 0.3211, 0.4876, 0.8471], ["O", 0.5388, 0.0924, 0.7096], ["O", 0.4347, 0.4493, 0.4746], ["Sc", 0.4935, 0.7872, 0.6804], ["Sc", 0.0947, 0.6437, 0.9114], ["O", 0.6249, 0.6368, 0.9809], ["O", 0.2366, 0.5223, 0.9439], ["Sc", 0.03, 0.6799, 0.7611], ["O", 0.3269, 0.9843, 0.7281], ["Sc", 0.1179, 0.8862, 0.598], ["Sc", 0.1263, 0.1526, 0.5415], ["Sc", 0.1784, 0.4155, 0.6138], ["Sc", 0.3709, 0.8546, 0.8976], ["Sc", 0.4027, 0.1546, 0.7507], ["Sc", 0.8443, 0.9187, 0.9114], ["O", 0.3054, 0.7579, 0.6895], ["O", 0.0973, 0.0978, 0.738], ["O", 0.7526, 0.0484, 0.9518], ["O", 0.2081, 0.7543, 0.8769], ["Sc", 0.3671, 0.8612, 0.5413], ["O", 0.5115, 0.8107, 0.7472], ["Sc", 0.8812, 0.8732, 0.5332], ["Sc", 0.6326, 0.1257, 0.5253], ["O", 0.1891, 0.9949, 0.6544]]}, "structure_after_r2scan": {"lattice_angstrom": [[11.106, 0.0, 0.0], [0.0, 11.106, 0.0], [0.0, 0.0, 31.311]], "sites_fractional": [["Si", 0.0136, 0.0087, 0.4432], ["Ge", 0.2205, 0.2206, 0.4455], ["Si", 0.9936, 0.4839, 0.4491], ["Ge", 0.2801, 0.7773, 0.4447], ["Si", 0.4896, 0.9772, 0.4387], ["Ge", 0.7751, 0.2811, 0.4434], ["Si", 0.5194, 0.5148, 0.4427], ["Ge", 0.7247, 0.7243, 0.4448], ["Si", 0.1172, 0.3705, 0.4018], ["Ge", 0.3753, 0.1218, 0.4004], ["Si", 0.1277, 0.8774, 0.4004], ["Ge", 0.3836, 0.6281, 0.4], ["Si", 0.6261, 0.3797, 0.3991], ["Ge", 0.8811, 0.1269, 0.4006], ["Si", 0.6193, 0.8635, 0.397], ["Ge", 0.8848, 0.6231, 0.4037], ["Si", 0.0019, 0.2498, 0.3545], ["Ge", 0.2474, 0.0009, 0.3541], ["Si", 0.0041, 0.75, 0.3567], ["Ge", 0.2465, 0.4991, 0.3573], ["Si", 0.5026, 0.25, 0.3562], ["Ge", 0.747, 0.9999, 0.3564], ["Si", 0.5006, 0.7463, 0.3523], ["Ge", 0.7522, 0.5044, 0.3553], ["Si", 0.1223, 0.125, 0.3104], ["Ge", 0.3778, 0.375, 0.3104], ["Si", 0.1223, 0.625, 0.3104], ["Ge", 0.3778, 0.875, 0.3104], ["Si", 0.6223, 0.125, 0.3104], ["Ge", 0.8778, 0.375, 0.3104], ["Si", 0.6223, 0.625, 0.3104], ["Ge", 0.8778, 0.875, 0.3104], ["Si", 0.0027, 0.0, 0.266], ["Ge", 0.2472, 0.25, 0.266], ["Si", 0.0027, 0.5, 0.266], ["Ge", 0.2472, 0.75, 0.266], ["Si", 0.5027, 0.0, 0.266], ["Ge", 0.7472, 0.25, 0.266], ["Si", 0.5027, 0.5, 0.266], ["Ge", 0.7472, 0.75, 0.266], ["Si", 0.1223, 0.375, 0.2217], ["Ge", 0.3778, 0.125, 0.2217], ["Si", 0.1223, 0.875, 0.2217], ["Ge", 0.3778, 0.625, 0.2217], ["Si", 0.6223, 0.375, 0.2217], ["Ge", 0.8778, 0.125, 0.2217], ["Si", 0.6223, 0.875, 0.2217], ["Ge", 0.8778, 0.625, 0.2217], ["Si", 0.0027, 0.25, 0.1773], ["Ge", 0.2472, 0.0, 0.1773], ["Si", 0.0027, 0.75, 0.1773], ["Ge", 0.2472, 0.5, 0.1773], ["Si", 0.5027, 0.25, 0.1773], ["Ge", 0.7472, 0.0, 0.1773], ["Si", 0.5027, 0.75, 0.1773], ["Ge", 0.7472, 0.5, 0.1773], ["Si", 0.1223, 0.125, 0.133], ["Ge", 0.3778, 0.375, 0.133], ["Si", 0.1223, 0.625, 0.133], ["Ge", 0.3778, 0.875, 0.133], ["Si", 0.6223, 0.125, 0.133], ["Ge", 0.8778, 0.375, 0.133], ["Si", 0.6223, 0.625, 0.133], ["Ge", 0.8778, 0.875, 0.133], ["Si", 0.003, 0.0025, 0.0907], ["Ge", 0.2508, 0.2456, 0.0865], ["Si", 0.0029, 0.4992, 0.0866], ["Ge", 0.2467, 0.7481, 0.087], ["Si", 0.5036, 0.9998, 0.0864], ["Ge", 0.7451, 0.2523, 0.0882], ["Si", 0.4959, 0.5065, 0.0896], ["Ge", 0.7425, 0.7511, 0.0887], ["Si", 0.1257, 0.3714, 0.0412], ["Ge", 0.3882, 0.1259, 0.0388], ["Si", 0.1165, 0.877, 0.0459], ["Ge", 0.3807, 0.6292, 0.0402], ["Si", 0.6127, 0.3809, 0.047], ["Ge", 0.8837, 0.1277, 0.0456], ["Si", 0.6153, 0.8687, 0.0406], ["Ge", 0.8726, 0.6278, 0.0448], ["Si", 0.0284, 0.222, 0.9994], ["Ge", 0.2384, 0.0025, 0.9991], ["Si", 0.9764, 0.7731, 0.0039], ["Ge", 0.2756, 0.4765, 0.9972], ["Si", 0.4941, 0.277, 0.9966], ["Ge", 0.7698, 0.9819, 0.0037], ["Si", 0.5156, 0.7311, 0.9913], ["Ge", 0.7202, 0.5216, 0.0028], ["O", 0.5065, 0.9845, 0.5564], ["Sc", 0.3609, 0.0079, 0.6691], ["Sc", 0.6357, 0.9197, 0.5995], ["Sc", 0.7565, 0.4287, 0.7635], ["O", 0.5206, 0.2311, 0.862], ["O", 0.2429, 0.2188, 0.8963], ["O", 0.4112, 0.783, 0.8361], ["O", 0.8093, 0.3532, 0.7067], ["Sc", 0.1121, 0.1483, 0.8086], ["Sc", 0.1423, 0.6272, 0.5406], ["O", 0.7537, 0.7669, 0.4983], ["O", 0.0873, 0.3684, 0.6705], ["O", 0.9749, 0.8474, 0.7234], ["O", 0.006, 0.7541, 0.5532], ["O", 0.9188, 0.7812, 0.8074], ["Sc", 0.3434, 0.8698, 0.7763], ["O", 0.9859, 0.995, 0.894], ["O", 0.7313, 0.2508, 0.4966], ["O", 0.0564, 0.6981, 0.9717], ["O", 0.5454, 0.6112, 0.6446], ["O", 0.0644, 0.5402, 0.4884], ["O", 0.5849, 0.2259, 0.9601], ["O", 0.5935, 0.3482, 0.6585], ["O", 0.9977, 0.2634, 0.8341], ["Sc", 0.6774, 0.5076, 0.6706], ["O", 0.4973, 0.7137, 0.5577], ["Sc", 0.2257, 0.3985, 0.8964], ["O", 0.2871, 0.2397, 0.8071], ["O", 0.8051, 0.497, 0.8412], ["Sc", 0.7822, 0.2683, 0.9508], ["O", 0.7932, 0.5312, 0.5584], ["O", 0.7306, 0.021, 0.8669], ["Sc", 0.6075, 0.8726, 0.8411], ["O", 0.9871, 0.8057, 0.6375], ["Sc", 0.8712, 0.1177, 0.5898], ["O", 0.4883, 0.2279, 0.5413], ["Sc", 0.6558, 0.3575, 0.8483], ["O", 0.9529, 0.7507, 0.8883], ["O", 0.3201, 0.4543, 0.6498], ["O", 0.8768, 0.8661, 0.9806], ["O", 0.3859, 0.3305, 0.7352], ["O", 0.7417, 0.2561, 0.5811], ["O", 0.1034, 0.6171, 0.7103], ["O", 0.885, 0.3928, 0.4669], ["O", 0.1067, 0.1073, 0.4663], ["O", 0.1952, 0.0153, 0.8535], ["Sc", 0.0602, 0.867, 0.8486], ["Sc", 0.575, 0.3033, 0.5964], ["O", 0.5034, 0.4535, 0.572], ["O", 0.4861, 0.8966, 0.641], ["O", 0.7681, 0.4399, 0.9583], ["Sc", 0.4153, 0.3017, 0.673], ["O", 0.4473, 0.7814, 0.9499], ["O", 0.2533, 0.9621, 0.9434], ["O", 0.3952, 0.8888, 0.4654], ["O", 0.7127, 0.7963, 0.8869], ["Sc", 0.3673, 0.1263, 0.8507], ["Sc", 0.6073, 0.1123, 0.9019], ["Sc", 0.3765, 0.1151, 0.5724], ["O", 0.973, 0.2485, 0.5534], ["O", 0.4766, 0.9894, 0.8839], ["O", 0.6194, 0.6055, 0.4658], ["O", 0.9184, 0.5125, 0.76], ["Sc", 0.1376, 0.0814, 0.9125], ["Sc", 0.1021, 0.1931, 0.6848], ["O", 0.176, 0.7884, 0.7914], ["Sc", 0.4091, 0.5907, 0.5976], ["Sc", 0.8436, 0.1539, 0.8397], ["Sc", 0.9794, 0.4457, 0.8317], ["Sc", 0.8513, 0.8901, 0.6728], ["Sc", 0.8383, 0.3607, 0.5384], ["O", 0.2479, 0.9921, 0.5531], ["O", 0.6486, 0.552, 0.7311], ["O", 0.9388, 0.9352, 0.4774], ["Sc", 0.5447, 0.6321, 0.7762], ["O", 0.2268, 0.2424, 0.5818], ["O", 0.7946, 0.0337, 0.719], ["O", 0.0624, 0.4732, 0.8879], ["O", 0.0531, 0.5359, 0.592], ["O", 0.5625, 0.4523, 0.8038], ["O", 0.9641, 0.0316, 0.8087], ["Sc", 0.9605, 0.4791, 0.6958], ["O", 0.2505, 0.2562, 0.4994], ["O", 0.0018, 0.0076, 0.5658], ["O", 0.2542, 0.7451, 0.5798], ["O", 0.7513, 0.0286, 0.6349], ["O", 0.8482, 0.5642, 0.6561], ["O", 0.7551, 0.01, 0.5513], ["Sc", 0.87, 0.9275, 0.7703], ["Sc", 0.7852, 0.1754, 0.6807], ["Sc", 0.3872, 0.4014, 0.7961], ["O", 0.6914, 0.9389, 0.7877], ["O", 0.355, 0.5732, 0.7687], ["O", 0.9619, 0.2544, 0.9555], ["Sc", 0.8061, 0.6826, 0.849], ["O", 0.7543, 0.2472, 0.8902], ["O", 0.252, 0.7349, 0.4977], ["Sc", 0.2742, 0.5559, 0.7055], ["O", 0.7513, 0.2744, 0.8034], ["O", 0.9427, 0.1536, 0.6533], ["O", 0.0976, 0.5738, 0.8123], ["O", 0.128, 0.1209, 0.9834], ["Sc", 0.9111, 0.6491, 0.6011], ["O", 0.2795, 0.1735, 0.6802], ["O", 0.3865, 0.364, 0.9787], ["O", 0.3917, 0.0316, 0.7951], ["O", 0.5815, 0.0522, 0.4673], ["O", 0.6871, 0.8294, 0.6879], ["O", 0.754, 0.7759, 0.5834], ["O", 0.457, 0.1748, 0.6244], ["Sc", 0.1494, 0.8221, 0.6896], ["Sc", 0.6683, 0.657, 0.5431], ["Sc", 0.3749, 0.3765, 0.529], ["O", 0.6572, 0.7085, 0.8142], ["Sc", 0.2617, 0.6471, 0.8266], ["O", 0.2718, 0.498, 0.5613], ["Sc", 0.6144, 0.9563, 0.7311], ["O", 0.3144, 0.4805, 0.8503], ["O", 0.485, 0.0765, 0.7136], ["O", 0.4381, 0.4461, 0.4767], ["Sc", 0.5074, 0.7557, 0.679], ["Sc", 0.0844, 0.6404, 0.9139], ["O", 0.6195, 0.6326, 0.9802], ["O", 0.2289, 0.5198, 0.9456], ["Sc", 0.0286, 0.68, 0.7673], ["O", 0.2707, 0.9392, 0.7223], ["Sc", 0.118, 0.8779, 0.5909], ["Sc", 0.1205, 0.1474, 0.5396], ["Sc", 0.172, 0.4067, 0.6094], ["Sc", 0.3576, 0.8498, 0.8992], ["Sc", 0.3286, 0.1502, 0.7479], ["Sc", 0.8331, 0.9104, 0.911], ["O", 0.3184, 0.7103, 0.6826], ["O", 0.1299, 0.1628, 0.7463], ["O", 0.7443, 0.0435, 0.9515], ["O", 0.1997, 0.75, 0.8809], ["Sc", 0.3654, 0.8377, 0.5403], ["O", 0.4969, 0.8009, 0.7445], ["Sc", 0.8761, 0.8753, 0.533], ["Sc", 0.6265, 0.1111, 0.5228], ["O", 0.1955, 0.9412, 0.6447]]}, "definitions": "The barrier for holes is the channel's valence edge less the insulator's, and that for electrons is the insulator's conduction edge less the channel's. By our own rule, the glass's valence edge passes over one filled level for every 20 anions, which in oxides usually puts it 0.2 to 0.7 eV under the highest, and with nitrogen can put it further. Its conduction edge passes over up to as many empty levels that are spread over fewer than ten atoms.", "run_times": ["r²SCAN and HSE06 on the channel's crystal in our DFT code (8 atoms): 40 s on 16 vCPUs (AMD EPYC).", "melt, quench and vibrations of the glass with PET-MAD, 6 runs (105 atoms): 959 to 2,937 s each on 4 vCPUs (AMD EPYC, Intel Xeon).", "r²SCAN relaxation of the glass in our DFT code, 6 runs (105 atoms): 75 to 466 s each on 16 vCPUs (AMD EPYC, Intel Xeon).", "levels of the glass in our DFT code, once with HSE06 and twice with dielectric-dependent PBE0, 6 runs (105 atoms): 253 to 497 s each on 16 vCPUs (AMD EPYC).", "melt and quench of the insulator on the channel with PET-MAD, 10 runs (229 atoms): 610 to 1,362 s each on 16 vCPUs (AMD EPYC, Intel Xeon).", "r²SCAN relaxation of the stack in our DFT code, 10 runs (229 atoms): 195 to 388 s each on 16 vCPUs (AMD EPYC, Intel Xeon)."]}